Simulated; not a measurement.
{"series": "A molecule breaks one of a surface atom's bonds (the etchant: HX; the proton's relay: none; the surface: Si(111), with one H on each top Si atom; the site: 1; the bond: to *Si (a back bond); the atom's end groups: HX₂; the atom's bonds to the solid: 1; the added atom: Ge)", "what_changes": "the halogen X", "about": "These values are gathered from the members' own records, and the series may have further members that aren't given here. A pair of members is compared in the methods that have both. The methods disagree on it if two put it in opposite orders, each by more than any stated margin, and it's otherwise too close to tell if one is within that margin. Signs are counted likewise. A percentage is null where the mean size is within the margin. Agreement between methods doesn't show that they're right.", "quantities": [{"quantity": "the barrier from the lowest earlier minimum on the surface to the saddle, in eV", "methods_and_checks": ["Plane-wave PAW DFT on slabs in VASP 6.6.1, with no zero-point terms. A learned potential proposed the structures, r²SCAN+rVV10 converged them, and any other method is a single point on those. Where 17 saddles from the same search were set against experiments, mostly for small molecules on silicon and metals, r²SCAN+rVV10's energy from the gas was off by 0.38 eV on average (70% of their mean size), and too low in 16. Against seven measured activation energies of eliminations from silanes, halodisilanes and germanes in the gas, r²SCAN+rVV10 with zero-point terms was off by 0.18 eV on average (8%), and missed our mark on the changes between like reactions (0.28 eV off, or about 100% of their mean size). On those molecules ωB97M-V (7%) and CCSD(T) (5%) met our marks. The highest step of one atom's removal didn't predict the measured activation energies of eight whole etches of Si and SiO₂, and missed our mark. Three of those, all by halogens or their atoms, had a stage for which no path to a stable product was found, and the other five were off by 0.8 eV on average (about 80%). These checks, and any counts of repeated searches, are from calculations in our DFT code, another code. The quickest 26 of 28 steps that were searched afresh in both codes had the same sort of outcome, though in one a search found only a part of the path. Their r²SCAN+rVV10 barriers and other energies differed by a mean 0.018 eV (under 2%), and by at most 0.05 eV but for two reaction energies (0.13 and 0.28 eV), whose searches probably found different products. The other 2 weren't compared. RPBE has no dispersion term, so can put a state that dispersion binds, as it does a large adsorbed molecule, far too high. The methods' agreement is therefore also counted without it. A value “on a cluster” is a hybrid's on the slab, corrected to the named method on a cluster that is cut from it, and so isn't independent of that hybrid's."], "members": [{"member": "F", "r²SCAN+rVV10": 1.81, "CCSD(T) on a cluster": 2.24, "HSE06-D3(BJ)": 2.05, "rev-vdW-DF2": 1.79, "RPBE": 2.01, "ωB97M-V on a cluster": 2.11}, {"member": "Cl", "r²SCAN+rVV10": 1.95, "CCSD(T) on a cluster": 2.31, "HSE06-D3(BJ)": 2.08, "rev-vdW-DF2": 1.88, "RPBE": 2.07, "ωB97M-V on a cluster": 2.26}], "agreement": {"margin": 0.03, "all methods but CCSD(T) on a cluster and RPBE and ωB97M-V on a cluster": {"on_each_member's_sign": {"agree": 2, "disagree": 0}, "on_each_pair's_order": {"agree": 0, "disagree": 0, "too_close_to_tell": 1}}, "all methods": {"on_each_member's_sign": {"agree": 2, "disagree": 0}, "on_each_pair's_order": {"agree": 0, "disagree": 0, "too_close_to_tell": 1}}, "HSE06-D3(BJ) against r²SCAN+rVV10": {"on_each_member's_sign": {"agree": 2, "disagree": 0}, "on_each_pair's_order": {"agree": 0, "disagree": 0, "too_close_to_tell": 1}, "mean_difference": 0.185, "mean_absolute_difference_as_percent_of_the_mean_size": 9.8, "mean_absolute_difference_in_changes_between_members_as_percent_of_their_mean_size": 78.6}, "rev-vdW-DF2 against r²SCAN+rVV10": {"on_each_member's_sign": {"agree": 2, "disagree": 0}, "on_each_pair's_order": {"agree": 1, "disagree": 0}, "mean_difference": -0.045, "mean_absolute_difference_as_percent_of_the_mean_size": 2.4, "mean_absolute_difference_in_changes_between_members_as_percent_of_their_mean_size": 35.7}, "CCSD(T) on a cluster against r²SCAN+rVV10": {"on_each_member's_sign": {"agree": 2, "disagree": 0}, "on_each_pair's_order": {"agree": 1, "disagree": 0}, "mean_difference": 0.395, "mean_absolute_difference_as_percent_of_the_mean_size": 21.0, "mean_absolute_difference_in_changes_between_members_as_percent_of_their_mean_size": 50.0}, "RPBE against r²SCAN+rVV10": {"on_each_member's_sign": {"agree": 2, "disagree": 0}, "on_each_pair's_order": {"agree": 1, "disagree": 0}, "mean_difference": 0.16, "mean_absolute_difference_as_percent_of_the_mean_size": 8.5, "mean_absolute_difference_in_changes_between_members_as_percent_of_their_mean_size": 57.1}, "ωB97M-V on a cluster against r²SCAN+rVV10": {"on_each_member's_sign": {"agree": 2, "disagree": 0}, "on_each_pair's_order": {"agree": 1, "disagree": 0}, "mean_difference": 0.305, "mean_absolute_difference_as_percent_of_the_mean_size": 16.2, "mean_absolute_difference_in_changes_between_members_as_percent_of_their_mean_size": 7.1}}}, {"quantity": "the largest rise on the whole way from the reactants to the products, any desorption included, in eV", "methods_and_checks": ["Plane-wave PAW DFT on slabs in VASP 6.6.1, with no zero-point terms. A learned potential proposed the structures, r²SCAN+rVV10 converged them, and any other method is a single point on those. Where 17 saddles from the same search were set against experiments, mostly for small molecules on silicon and metals, r²SCAN+rVV10's energy from the gas was off by 0.38 eV on average (70% of their mean size), and too low in 16. Against seven measured activation energies of eliminations from silanes, halodisilanes and germanes in the gas, r²SCAN+rVV10 with zero-point terms was off by 0.18 eV on average (8%), and missed our mark on the changes between like reactions (0.28 eV off, or about 100% of their mean size). On those molecules ωB97M-V (7%) and CCSD(T) (5%) met our marks. The highest step of one atom's removal didn't predict the measured activation energies of eight whole etches of Si and SiO₂, and missed our mark. Three of those, all by halogens or their atoms, had a stage for which no path to a stable product was found, and the other five were off by 0.8 eV on average (about 80%). These checks, and any counts of repeated searches, are from calculations in our DFT code, another code. The quickest 26 of 28 steps that were searched afresh in both codes had the same sort of outcome, though in one a search found only a part of the path. Their r²SCAN+rVV10 barriers and other energies differed by a mean 0.018 eV (under 2%), and by at most 0.05 eV but for two reaction energies (0.13 and 0.28 eV), whose searches probably found different products. The other 2 weren't compared. RPBE has no dispersion term, so can put a state that dispersion binds, as it does a large adsorbed molecule, far too high. The methods' agreement is therefore also counted without it. A value “on a cluster” is a hybrid's on the slab, corrected to the named method on a cluster that is cut from it, and so isn't independent of that hybrid's."], "members": [{"member": "F", "r²SCAN+rVV10": 1.81, "CCSD(T) on a cluster": 2.24, "HSE06-D3(BJ)": 2.05, "rev-vdW-DF2": 1.79, "RPBE": 2.01, "ωB97M-V on a cluster": 2.11}, {"member": "Cl", "r²SCAN+rVV10": 1.95, "CCSD(T) on a cluster": 2.31, "HSE06-D3(BJ)": 2.08, "rev-vdW-DF2": 1.88, "RPBE": 2.07, "ωB97M-V on a cluster": 2.26}], "agreement": {"margin": 0.03, "all methods but CCSD(T) on a cluster and RPBE and ωB97M-V on a cluster": {"on_each_member's_sign": {"agree": 2, "disagree": 0}, "on_each_pair's_order": {"agree": 0, "disagree": 0, "too_close_to_tell": 1}}, "all methods": {"on_each_member's_sign": {"agree": 2, "disagree": 0}, "on_each_pair's_order": {"agree": 0, "disagree": 0, "too_close_to_tell": 1}}, "HSE06-D3(BJ) against r²SCAN+rVV10": {"on_each_member's_sign": {"agree": 2, "disagree": 0}, "on_each_pair's_order": {"agree": 0, "disagree": 0, "too_close_to_tell": 1}, "mean_difference": 0.185, "mean_absolute_difference_as_percent_of_the_mean_size": 9.8, "mean_absolute_difference_in_changes_between_members_as_percent_of_their_mean_size": 78.6}, "rev-vdW-DF2 against r²SCAN+rVV10": {"on_each_member's_sign": {"agree": 2, "disagree": 0}, "on_each_pair's_order": {"agree": 1, "disagree": 0}, "mean_difference": -0.045, "mean_absolute_difference_as_percent_of_the_mean_size": 2.4, "mean_absolute_difference_in_changes_between_members_as_percent_of_their_mean_size": 35.7}, "CCSD(T) on a cluster against r²SCAN+rVV10": {"on_each_member's_sign": {"agree": 2, "disagree": 0}, "on_each_pair's_order": {"agree": 1, "disagree": 0}, "mean_difference": 0.395, "mean_absolute_difference_as_percent_of_the_mean_size": 21.0, "mean_absolute_difference_in_changes_between_members_as_percent_of_their_mean_size": 50.0}, "RPBE against r²SCAN+rVV10": {"on_each_member's_sign": {"agree": 2, "disagree": 0}, "on_each_pair's_order": {"agree": 1, "disagree": 0}, "mean_difference": 0.16, "mean_absolute_difference_as_percent_of_the_mean_size": 8.5, "mean_absolute_difference_in_changes_between_members_as_percent_of_their_mean_size": 57.1}, "ωB97M-V on a cluster against r²SCAN+rVV10": {"on_each_member's_sign": {"agree": 2, "disagree": 0}, "on_each_pair's_order": {"agree": 1, "disagree": 0}, "mean_difference": 0.305, "mean_absolute_difference_as_percent_of_the_mean_size": 16.2, "mean_absolute_difference_in_changes_between_members_as_percent_of_their_mean_size": 7.1}}}, {"quantity": "the saddle's energy from the gas, in eV", "methods_and_checks": ["Plane-wave PAW DFT on slabs in VASP 6.6.1, with no zero-point terms. A learned potential proposed the structures, r²SCAN+rVV10 converged them, and any other method is a single point on those. Where 17 saddles from the same search were set against experiments, mostly for small molecules on silicon and metals, r²SCAN+rVV10's energy from the gas was off by 0.38 eV on average (70% of their mean size), and too low in 16. Against seven measured activation energies of eliminations from silanes, halodisilanes and germanes in the gas, r²SCAN+rVV10 with zero-point terms was off by 0.18 eV on average (8%), and missed our mark on the changes between like reactions (0.28 eV off, or about 100% of their mean size). On those molecules ωB97M-V (7%) and CCSD(T) (5%) met our marks. The highest step of one atom's removal didn't predict the measured activation energies of eight whole etches of Si and SiO₂, and missed our mark. Three of those, all by halogens or their atoms, had a stage for which no path to a stable product was found, and the other five were off by 0.8 eV on average (about 80%). These checks, and any counts of repeated searches, are from calculations in our DFT code, another code. The quickest 26 of 28 steps that were searched afresh in both codes had the same sort of outcome, though in one a search found only a part of the path. Their r²SCAN+rVV10 barriers and other energies differed by a mean 0.018 eV (under 2%), and by at most 0.05 eV but for two reaction energies (0.13 and 0.28 eV), whose searches probably found different products. The other 2 weren't compared. RPBE has no dispersion term, so can put a state that dispersion binds, as it does a large adsorbed molecule, far too high. The methods' agreement is therefore also counted without it. A value “on a cluster” is a hybrid's on the slab, corrected to the named method on a cluster that is cut from it, and so isn't independent of that hybrid's."], "members": [{"member": "F", "r²SCAN+rVV10": 1.43, "CCSD(T) on a cluster": 1.94, "HSE06-D3(BJ)": 1.72, "rev-vdW-DF2": 1.45, "RPBE": 1.85, "ωB97M-V on a cluster": 1.78}, {"member": "Cl", "r²SCAN+rVV10": 1.7, "CCSD(T) on a cluster": 2.07, "HSE06-D3(BJ)": 1.81, "rev-vdW-DF2": 1.63, "RPBE": 2.1, "ωB97M-V on a cluster": 2.02}], "agreement": {"margin": 0.03, "all methods but CCSD(T) on a cluster and RPBE and ωB97M-V on a cluster": {"on_each_member's_sign": {"agree": 2, "disagree": 0}, "on_each_pair's_order": {"agree": 1, "disagree": 0}}, "all methods": {"on_each_member's_sign": {"agree": 2, "disagree": 0}, "on_each_pair's_order": {"agree": 1, "disagree": 0}}, "HSE06-D3(BJ) against r²SCAN+rVV10": {"on_each_member's_sign": {"agree": 2, "disagree": 0}, "on_each_pair's_order": {"agree": 1, "disagree": 0}, "mean_difference": 0.2, "mean_absolute_difference_as_percent_of_the_mean_size": 12.8, "mean_absolute_difference_in_changes_between_members_as_percent_of_their_mean_size": 66.7}, "rev-vdW-DF2 against r²SCAN+rVV10": {"on_each_member's_sign": {"agree": 2, "disagree": 0}, "on_each_pair's_order": {"agree": 1, "disagree": 0}, "mean_difference": -0.025, "mean_absolute_difference_as_percent_of_the_mean_size": 2.9, "mean_absolute_difference_in_changes_between_members_as_percent_of_their_mean_size": 33.3}, "CCSD(T) on a cluster against r²SCAN+rVV10": {"on_each_member's_sign": {"agree": 2, "disagree": 0}, "on_each_pair's_order": {"agree": 1, "disagree": 0}, "mean_difference": 0.44, "mean_absolute_difference_as_percent_of_the_mean_size": 28.1, "mean_absolute_difference_in_changes_between_members_as_percent_of_their_mean_size": 51.9}, "RPBE against r²SCAN+rVV10": {"on_each_member's_sign": {"agree": 2, "disagree": 0}, "on_each_pair's_order": {"agree": 1, "disagree": 0}, "mean_difference": 0.41, "mean_absolute_difference_as_percent_of_the_mean_size": 26.2, "mean_absolute_difference_in_changes_between_members_as_percent_of_their_mean_size": 7.4}, "ωB97M-V on a cluster against r²SCAN+rVV10": {"on_each_member's_sign": {"agree": 2, "disagree": 0}, "on_each_pair's_order": {"agree": 1, "disagree": 0}, "mean_difference": 0.335, "mean_absolute_difference_as_percent_of_the_mean_size": 21.4, "mean_absolute_difference_in_changes_between_members_as_percent_of_their_mean_size": 11.1}}}, {"quantity": "the adsorption energy, in eV", "methods_and_checks": ["Plane-wave PAW DFT on slabs in VASP 6.6.1, with no zero-point terms. A learned potential proposed the structures, r²SCAN+rVV10 converged them, and any other method is a single point on those. Where 17 saddles from the same search were set against experiments, mostly for small molecules on silicon and metals, r²SCAN+rVV10's energy from the gas was off by 0.38 eV on average (70% of their mean size), and too low in 16. Against seven measured activation energies of eliminations from silanes, halodisilanes and germanes in the gas, r²SCAN+rVV10 with zero-point terms was off by 0.18 eV on average (8%), and missed our mark on the changes between like reactions (0.28 eV off, or about 100% of their mean size). On those molecules ωB97M-V (7%) and CCSD(T) (5%) met our marks. The highest step of one atom's removal didn't predict the measured activation energies of eight whole etches of Si and SiO₂, and missed our mark. Three of those, all by halogens or their atoms, had a stage for which no path to a stable product was found, and the other five were off by 0.8 eV on average (about 80%). These checks, and any counts of repeated searches, are from calculations in our DFT code, another code. The quickest 26 of 28 steps that were searched afresh in both codes had the same sort of outcome, though in one a search found only a part of the path. Their r²SCAN+rVV10 barriers and other energies differed by a mean 0.018 eV (under 2%), and by at most 0.05 eV but for two reaction energies (0.13 and 0.28 eV), whose searches probably found different products. The other 2 weren't compared. RPBE has no dispersion term, so can put a state that dispersion binds, as it does a large adsorbed molecule, far too high. The methods' agreement is therefore also counted without it. A value “on a cluster” is a hybrid's on the slab, corrected to the named method on a cluster that is cut from it, and so isn't independent of that hybrid's."], "members": [{"member": "F", "r²SCAN+rVV10": -0.37, "CCSD(T) on a cluster": -0.3, "HSE06-D3(BJ)": -0.33, "rev-vdW-DF2": -0.34, "RPBE": -0.15, "ωB97M-V on a cluster": -0.33}, {"member": "Cl", "r²SCAN+rVV10": -0.25, "CCSD(T) on a cluster": -0.23, "HSE06-D3(BJ)": -0.27, "rev-vdW-DF2": -0.25, "RPBE": 0.03, "ωB97M-V on a cluster": -0.24}], "agreement": {"margin": 0.03, "all methods but CCSD(T) on a cluster and RPBE and ωB97M-V on a cluster": {"on_each_member's_sign": {"agree": 2, "disagree": 0}, "on_each_pair's_order": {"agree": 1, "disagree": 0}}, "all methods": {"on_each_member's_sign": {"agree": 1, "disagree": 0, "too_close_to_tell": 1}, "on_each_pair's_order": {"agree": 1, "disagree": 0}}, "HSE06-D3(BJ) against r²SCAN+rVV10": {"on_each_member's_sign": {"agree": 2, "disagree": 0}, "on_each_pair's_order": {"agree": 1, "disagree": 0}, "mean_difference": 0.01, "mean_absolute_difference_as_percent_of_the_mean_size": 9.7, "mean_absolute_difference_in_changes_between_members_as_percent_of_their_mean_size": 50.0}, "rev-vdW-DF2 against r²SCAN+rVV10": {"on_each_member's_sign": {"agree": 2, "disagree": 0}, "on_each_pair's_order": {"agree": 1, "disagree": 0}, "mean_difference": 0.015, "mean_absolute_difference_as_percent_of_the_mean_size": 4.8, "mean_absolute_difference_in_changes_between_members_as_percent_of_their_mean_size": 25.0}, "CCSD(T) on a cluster against r²SCAN+rVV10": {"on_each_member's_sign": {"agree": 2, "disagree": 0}, "on_each_pair's_order": {"agree": 1, "disagree": 0}, "mean_difference": 0.045, "mean_absolute_difference_as_percent_of_the_mean_size": 14.5, "mean_absolute_difference_in_changes_between_members_as_percent_of_their_mean_size": 41.7}, "RPBE against r²SCAN+rVV10": {"on_each_member's_sign": {"agree": 1, "disagree": 0, "too_close_to_tell": 1}, "on_each_pair's_order": {"agree": 1, "disagree": 0}, "mean_difference": 0.25, "mean_absolute_difference_as_percent_of_the_mean_size": 80.6, "mean_absolute_difference_in_changes_between_members_as_percent_of_their_mean_size": 50.0}, "ωB97M-V on a cluster against r²SCAN+rVV10": {"on_each_member's_sign": {"agree": 2, "disagree": 0}, "on_each_pair's_order": {"agree": 1, "disagree": 0}, "mean_difference": 0.025, "mean_absolute_difference_as_percent_of_the_mean_size": 8.1, "mean_absolute_difference_in_changes_between_members_as_percent_of_their_mean_size": 25.0}}}, {"quantity": "the reaction energy, in eV", "methods_and_checks": ["Plane-wave PAW DFT on slabs in VASP 6.6.1, with no zero-point terms. A learned potential proposed the structures, r²SCAN+rVV10 converged them, and any other method is a single point on those. Where 17 saddles from the same search were set against experiments, mostly for small molecules on silicon and metals, r²SCAN+rVV10's energy from the gas was off by 0.38 eV on average (70% of their mean size), and too low in 16. Against seven measured activation energies of eliminations from silanes, halodisilanes and germanes in the gas, r²SCAN+rVV10 with zero-point terms was off by 0.18 eV on average (8%), and missed our mark on the changes between like reactions (0.28 eV off, or about 100% of their mean size). On those molecules ωB97M-V (7%) and CCSD(T) (5%) met our marks. The highest step of one atom's removal didn't predict the measured activation energies of eight whole etches of Si and SiO₂, and missed our mark. Three of those, all by halogens or their atoms, had a stage for which no path to a stable product was found, and the other five were off by 0.8 eV on average (about 80%). These checks, and any counts of repeated searches, are from calculations in our DFT code, another code. The quickest 26 of 28 steps that were searched afresh in both codes had the same sort of outcome, though in one a search found only a part of the path. Their r²SCAN+rVV10 barriers and other energies differed by a mean 0.018 eV (under 2%), and by at most 0.05 eV but for two reaction energies (0.13 and 0.28 eV), whose searches probably found different products. The other 2 weren't compared. RPBE has no dispersion term, so can put a state that dispersion binds, as it does a large adsorbed molecule, far too high. The methods' agreement is therefore also counted without it. A value “on a cluster” is a hybrid's on the slab, corrected to the named method on a cluster that is cut from it, and so isn't independent of that hybrid's."], "members": [{"member": "F", "r²SCAN+rVV10": -0.07, "CCSD(T) on a cluster": -0.06, "HSE06-D3(BJ)": 0.12, "rev-vdW-DF2": 0.02, "RPBE": -0.28, "ωB97M-V on a cluster": -0.05}, {"member": "Cl", "r²SCAN+rVV10": -0.05, "CCSD(T) on a cluster": 0.1, "HSE06-D3(BJ)": 0.2, "rev-vdW-DF2": 0.04, "RPBE": -0.45, "ωB97M-V on a cluster": 0.07}], "agreement": {"margin": 0.03, "all methods but CCSD(T) on a cluster and RPBE and ωB97M-V on a cluster": {"on_each_member's_sign": {"agree": 0, "disagree": 2}, "on_each_pair's_order": {"agree": 0, "disagree": 0, "too_close_to_tell": 1}}, "all methods": {"on_each_member's_sign": {"agree": 0, "disagree": 2}, "on_each_pair's_order": {"agree": 0, "disagree": 1}}, "HSE06-D3(BJ) against r²SCAN+rVV10": {"on_each_member's_sign": {"agree": 0, "disagree": 2}, "on_each_pair's_order": {"agree": 0, "disagree": 0, "too_close_to_tell": 1}, "mean_difference": 0.22, "mean_absolute_difference_as_percent_of_the_mean_size": 366.7, "mean_absolute_difference_in_changes_between_members_as_percent_of_their_mean_size": null}, "rev-vdW-DF2 against r²SCAN+rVV10": {"on_each_member's_sign": {"agree": 0, "disagree": 1, "too_close_to_tell": 1}, "on_each_pair's_order": {"agree": 0, "disagree": 0, "too_close_to_tell": 1}, "mean_difference": 0.09, "mean_absolute_difference_as_percent_of_the_mean_size": 150.0, "mean_absolute_difference_in_changes_between_members_as_percent_of_their_mean_size": null}, "CCSD(T) on a cluster against r²SCAN+rVV10": {"on_each_member's_sign": {"agree": 1, "disagree": 1}, "on_each_pair's_order": {"agree": 0, "disagree": 0, "too_close_to_tell": 1}, "mean_difference": 0.08, "mean_absolute_difference_as_percent_of_the_mean_size": 133.3, "mean_absolute_difference_in_changes_between_members_as_percent_of_their_mean_size": null}, "RPBE against r²SCAN+rVV10": {"on_each_member's_sign": {"agree": 2, "disagree": 0}, "on_each_pair's_order": {"agree": 0, "disagree": 0, "too_close_to_tell": 1}, "mean_difference": -0.305, "mean_absolute_difference_as_percent_of_the_mean_size": 508.3, "mean_absolute_difference_in_changes_between_members_as_percent_of_their_mean_size": null}, "ωB97M-V on a cluster against r²SCAN+rVV10": {"on_each_member's_sign": {"agree": 1, "disagree": 1}, "on_each_pair's_order": {"agree": 0, "disagree": 0, "too_close_to_tell": 1}, "mean_difference": 0.07, "mean_absolute_difference_as_percent_of_the_mean_size": 116.7, "mean_absolute_difference_in_changes_between_members_as_percent_of_their_mean_size": null}}}]}